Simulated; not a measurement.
{"formula": "Ba2NiTcO6", "space_group": "R-3m", "property": "refractive index and optical absorption", "method": {"name": "r²SCAN+U by independent particles, moved to HSE06's gap, without excitons, local fields, phonons or spin–orbit coupling", "program": "dft", "known_error": "We have no test on magnets, and in our tests on 54 other crystals with direct gaps over 1.2 eV, it missed the refractive index measured below the gap by 3% on average."}, "notes": ["The onsets share the error of HSE06's gap. In our tests on 44 magnetic insulators of 3d metals, HSE06 missed the measured gap, mostly an edge of absorption, by 0.7 eV on average, and was usually too wide.", "Coordinates of k are in the reciprocal axes of the conventional cell.", "The remaining notes are on the crystal's structure and ground state.", "r²SCAN+U can choose the wrong magnetic order, or give one to a crystal that really has none."], "caution": "Some of these results are doubtful; see the notes after them.", "values": {"refractive_index_at_long_wavelengths": 2.8, "electronic_permittivity": 7.84, "refractive_index_at_589_nm": 1.92, "refractive_index_at_589_nm_by_polarisation": {"across c": 1.84, "along c": 2.07}, "birefringence_at_long_wavelengths": 0.211, "birefringence_at_589_nm": 0.226, "abbe_number": null, "onset_of_direct_absorption_at_1_per_μm_eV": 1.38, "onset_above_band_gap_eV": 0.08, "onset_of_direct_absorption_at_10_per_μm_eV": 1.38, "direct_absorption_at_589_nm_per_μm": 0, "efficiency_of_an_ideal_solar_cell_0.5_μm_thick_by_direct_absorption_percent": 18.5}, "structure": {"cell": {"a": 5.757, "c": 28.22}, "sites": [["Ba", "6c", 0, 0, 0.1273], ["Ba", "6c", 0, 0, 0.2857], ["Ni", "6c", 0, 0, 0.4073], ["Tc", "3a", 0, 0, 0], ["Tc", "3b", 0, 0, 0.5], ["O", "18h", 0.1543, 0.8457, 0.4593], ["O", "18h", 0.1584, 0.8416, 0.0383]], "relaxed_in": "r²SCAN+U (U = 2.4 eV on Ni)", "starting_structure": "a calculated one from the Alexandria database"}, "ground_state": {"method": "r²SCAN+U", "program": "dft", "energy_above_hull_meV_per_atom": 17, "magnetic_order": "ferromagnetic", "kind_of_order_is_decided_in_this_method": false}, "notes_on_the_results": {"notes": ["Those differ slightly, which adds to the error of any difference between the runs, and can by itself fail a check.", "Every transition is moved up by 1.13 eV, which makes the least direct gap 1.38 eV, as in HSE06. The band gap in HSE06 is 1.29 eV, and without phonons nothing is absorbed between the two.", "The transition across r²SCAN+U's least direct gap, at a point near k = (0.23, 0.23, 0), is weak: its Kane energy 2|p|²/m is 0.03 eV, as a mean over polarisations (0.00 across c and 0.09 along c). The first transition at that point whose mean Kane energy is 1 eV or more lies 2.90 eV higher. But absorption is strong just above that gap, so the transition across the least direct gap doesn't describe the edge.", "Up to 8 eV, the mean ε₂, smoothed by 0.1 eV, has peaks of 15 at 1.5 eV, 2.0 at 2.9 eV, 8.4 at 4.2 eV and 2.4 at 6.3 eV.", "The mean index rises by 1.3786 from 656 to 486 nm, for an Abbe number of 0.7, which doesn't count, since the crystal absorbs at or near those wavelengths.", "Sunlight (AM1.5G) offers 36.0 mA/cm² above the band gap of 1.29 eV, of which a film 500 nm thick on a mirror, with no reflection at its front, absorbs 20.5 by direct transitions. With only the radiative loss of a perfect absorber with that gap, a film's efficiency would be 18.5%. That is as uncertain as the absorption near the edge.", "The shift exceeds the gap that it corrects, so the strength of the absorption near the edge is uncertain. Where that absorption is strong, the index is uncertain too, even at long wavelengths. In a magnet one shift for all transitions is crude, and those within an ion's own shell, which colour many such crystals, are missing.", "HSE06 can hold up moments and open a false gap in a compound of a 4d or 5d metal that is really a metal, as many ruthenates and molybdates are.", "The remaining notes are on the crystal's structure and ground state.", "The crystal lies 17 meV per atom above another structure of this formula, one from our own calculations in space group Fm-3m.", "The magnetic order is undecided, since the lowest states are too close to rank with confidence.", "The crystal has moments on Tc, which has no U, and in our tests on such compounds so narrow a gap in r²SCAN+U was typically a seventh of HSE06's."]}, "run_times": {"this_property": ["HSE06 single point with band energies (20 atoms, 32 k-points, bands at 2 k-points, spin-polarised): 3.6 min on 16 vCPUs (Intel Xeon).", "PBEsol+U single point, 2 runs (20 atoms, 16 k-points, spin-polarised): 14 s each on 4 vCPUs (Intel Xeon).", "PBEsol+U search for the lowest filling of the orbitals (20 atoms, 16 k-points, spin-polarised, light settings): 4.8 min on 4 vCPUs (Intel Xeon).", "HSE06 single point with band energies (20 atoms, 32 k-points, bands at 2 k-points, spin-polarised): 2.2 min on 16 vCPUs (Intel Xeon).", "r²SCAN+U single point with independent-particle optics (20 atoms, 196 k-points, 191 bands, k·p interpolation between the k-points, spin-polarised): 71 s on 16 vCPUs (Intel Xeon).", "r²SCAN+U single point with independent-particle optics (20 atoms, 196 k-points, 1 k-point for the optics, 64 empty bands, spin-polarised): 59 s on 16 vCPUs (Intel Xeon).", "Together these used 2.5 vCPU-hours."]}}